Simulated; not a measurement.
{"formula": "Fe3Ni13", "space_group": "P-6m2", "property": "magnetic moments under pressure", "method": {"name": "r²SCAN, from cells of slightly less and more volume with the shape and atoms relaxed, at 0 K", "program": "dft", "known_error": "In our tests of r²SCAN on three strongly magnetic metals, the net moment's fall with pressure was within 12% of the measured one in two of them, but three times too small in YFe₂, and in 29 crystals whose d ln m/d ln V was 1 or more, another meta-GGA found no magnetic order in half, and typically differed by a factor of two in the rest."}, "notes": ["The remaining notes are on the crystal's structure and ground state.", "r²SCAN puts the magnetic metals Cr, Fe and Co too low in energy beside many of their compounds, so one that has been made can seem unstable, most of all where that element is among its competing phases.", "r²SCAN can give a metal moments that are too large, or that the real one lacks, and can choose the wrong order."], "values": {"log_moment_slope_with_log_volume": 0.52, "hydrostatic_bulk_modulus_GPa": 212}, "structure": {"cell": {"a": 4.958, "c": 8.091}, "sites": [["Fe", "1a", 0, 0, 0], ["Fe", "2h", "1/3", "2/3", 0.2494], ["Ni", "1f", "2/3", "1/3", 0.5], ["Ni", "3j", 0.5026, 0.4974, 0], ["Ni", "3k", 0.1638, 0.8362, 0.5], ["Ni", "6n", 0.8336, 0.1664, 0.2501]], "relaxed_in": "r²SCAN", "starting_structure": "a calculated one from the Alexandria database"}, "ground_state": {"method": "r²SCAN", "program": "dft", "energy_above_hull_meV_per_atom": 20, "magnetic_order": "ferromagnetic"}, "notes_on_the_results": {"notes": ["With 2% less and more volume (steps of 0.02 in ln V), and the shape and atoms relaxed, in the same magnetic order, the pressure changes by +4.44 and −4.03 GPa, which is a bulk modulus of 212 GPa. Each 1% of volume changes a by 0.34% and c by 0.33%.", "The integral of the spin density's size, which is 1.37 μB per atom, changes by −1.05% when squeezed and by +1.03% when stretched, so d ln m/d ln V is 0.52. The net moment changes by −0.144 and +0.140 μB per formula unit."]}, "run_times": {"this_property": ["r²SCAN relaxation in a fixed cell, 5 runs (16 atoms, 600 k-points, spin-polarised): from 35 s (1 step) to 68 s (3 steps) on 16 vCPUs (AMD EPYC), summing to 4.1 min."]}}